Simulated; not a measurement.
{"property": "formation energy and charge levels of a defect in a 2D semiconductor or insulator", "host": "monolayer PtSe₂ (1T)", "formula": "PtSe2", "defect": "Ti on a site of Se", "symbol": "Ti_Se", "series": ["Atoms on a site of Se, in monolayer PtSe₂, with what is put in changing", "Monolayers with Ti on the site of an anion, with the host changing"], "method": "Plane-wave PAW DFT in our DFT code, on a free-standing monolayer that repeats only in its plane, with no symmetry and no vibrations. r²SCAN+rVV10 made 92 rough relaxations in a cell of 36 sites at one k-point, from different sites, remade bonds, random moves and net spins, and from the lowest neutral shapes among 120 relaxations in the learned potential PET-MAD and in another. r²SCAN+rVV10 relaxed the lowest few at each charge in the main cell of 75 sites at Γ, and HSE06, which has no dispersion here, relaxed the lowest few of those, and each charge's shape at the next. r²SCAN+rVV10 also tried HSE06's lowest. rev-vdW-DF2 relaxed only r²SCAN+rVV10's lowest, or failing that HSE06's. Each of these three functionals has its own lattice, which is held. Forces were brought under 0.025 eV/Å. The charges from −2 to +2 were tried. The screened hybrid is a single point on HSE06's structure. It is r²SCAN with a share of exact exchange that follows the sheet's calculated screening, from 6% at short range to 100% at long range. Spin–orbit coupling is only in the values that name it, which are single points with any moment along the normal. Each listed charge's lowest state in the main cell was tested by our DFT code's search for lower electronic states. A charged cell is corrected to a lone defect by our own form of the dielectric-slab correction (after Komsa and others, Phys. Rev. X 4, 031044), with r²SCAN+rVV10's static polarisabilities and the far atoms' potentials.", "lab_check_and_known_error": "This kind missed its lab check for levels, sites and ionisation energies, and passed it for the type of doping. The levels were measured by tunnelling in Mo and W dichalcogenides on substrates, while these sheets are free, and are themselves uncertain by 0.1 to 0.35 eV. With spin–orbit shifts added, HSE06's one-electron levels missed 21 measured depths by 0.30 eV on average (14% of the gap, against a mark of 10%), mostly by being shallower, and ordered 87% of clearly different pairs rightly. Its charge transition levels missed 12 by 0.29 eV (15%), the screened hybrid's by 0.27 (14%), and both ordered only 55% rightly. HSE06 had the measured type of doping in 24 of 26 cases, and the site, shape or spin in 10 of 14, some of them measured on thicker crystals, and two hosts' ionisation energies missed by 3% on average. Before doubtful measurements were set aside those were 25 of 29, 10 of 15 and, for three hosts, 6%. No formation energy was checked against a measurement. In r²SCAN+rVV10, and mostly in Mo and W dichalcogenides, a cell about twice as large moved formation energies and levels by 0.02 eV on average (under 1% of the mean energy or gap), though a shallow carrier's can move by 0.2. In that functional VASP repeated 49 formation energies to 0.02 eV on average (0.7% of their mean size), and 99 levels to under 0.01 eV (0.3% of the gap). In 59 cases from across this kind, a search with three times the starts found an HSE06 state that was over 0.1 eV lower (4% of a typical gap) at 10 of 195 charges, by up to 0.85 eV, though at none in a Mo or W dichalcogenide.", "definitions": "A defect counts as named while its guests stay near their sites and no other atom leaves its own by most of a bond. Other defects of the same atoms, such as swaps, weren't searched in full. Charge transition levels are thermodynamic, between the lowest shapes and spins found at each charge, and include the weakly screened energy of charging a sheet in vacuum. Of the band gaps, only the screened hybrid's and G₀W₀'s have that energy too, so a level just beyond another method's edge (a negative depth) can be inside a free sheet's gap. The screened hybrid's depths can be a few tenths of an eV too large, as its gap is mostly wider than G₀W₀'s and lacks spin–orbit coupling. A substrate or a dielectric would narrow the gap, and make donors and acceptors shallower. A carrier spreads over the cell if its mean weight on the outer half of the atoms is over 60% of that on all. A charge that is only such a carrier isn't counted, and a method that doesn't hold a charge has no value for its levels. A defect that is positive at mid-gap acts as a donor, and one that is negative as an acceptor, while a neutral one may still be a deep trap. There two charges are given where a level lies within 0.1 eV, and a neutral defect's spread carrier counts as given up. The screening length is 2π times the in-plane polarisability. One-electron levels are Kohn–Sham eigenvalues above that method's valence band, aligned by the far atoms with no charge correction. They're among the ten bands on either side of the last filled one, less those that spread over the cell. Without spin or spin–orbit coupling each holds two electrons. HSE06's solid reservoirs have r²SCAN+rVV10's cells, which are scaled to its own minimum unless they hold layers, chains or molecules. In a limit that is rich in one of the host's elements, the monolayer sets the other's, and no further compound is considered. A method in which the monolayer is unstable against its elements has no such limits. Heights count from the bent sheet, and nearest atoms are in Å from the defect's middle, with z along the normal. Moments are Hirshfeld's. A small v is a vacancy.", "notes": ["HSE06 suits metals poorly, so its formation energies that rest on metallic Pt are less sure, though the levels don't rest on that. In HSE06, r²SCAN+rVV10 and rev-vdW-DF2 that metal has a cohesion of about 4.9, 6.1 and 5.9 eV an atom.", "In HSE06 and r²SCAN+rVV10 neutral Ti_Se is metastable, since the same atoms are lower as another defect, which is described at the end. No barrier between them was calculated, and no other neutral value is of that form.", "At the charge +2, HSE06 didn't hold a further hole at the defect.", "In HSE06 the level to the charge -2 lies well inside the conduction band, and isn't listed."], "host_values": {"lattice_constants_Å": {"HSE06": [3.692], "r²SCAN+rVV10": [3.684], "rev-vdW-DF2": [3.719]}, "bonds_in_HSE06_Å": {"Pt–Se": [2.5]}, "band_gap_eV": {"HSE06": 1.98, "screened hybrid": 2.47, "r²SCAN+rVV10": 1.57, "rev-vdW-DF2": 1.3, "r²SCAN+rVV10 with spin–orbit coupling": 1.4, "G₀W₀ from r²SCAN, on HSE06's structure": 2.35}, "valence_band_from_the_vacuum_eV": {"HSE06": -6.13, "screened hybrid": -6.44, "r²SCAN+rVV10": -5.95, "rev-vdW-DF2": -5.86, "r²SCAN+rVV10 with spin–orbit coupling": -5.75}, "static_screening_length_in_r²SCAN+rVV10_Å": 45.9, "formation_energy_eV_per_formula_unit": {"HSE06": -1.55, "r²SCAN+rVV10": -1.06, "rev-vdW-DF2": -0.88}}, "formation_energy_when_neutral_eV": {"caution": "Some of these results are doubtful; see the notes after them.", "from hcp Ti and solid Se (P3_121)": {"HSE06": 0.63, "r²SCAN+rVV10": 0.68, "rev-vdW-DF2": 0.7}, "on the two limits": "They are lower bounds, since a guest's own compounds with the host's elements may form first, which can raise them by several eV.", "Pt-rich, with Ti from hcp Ti": {"HSE06": -0.14, "r²SCAN+rVV10": 0.15, "rev-vdW-DF2": 0.26}, "Se-rich, with Ti from hcp Ti": {"HSE06": 0.63, "r²SCAN+rVV10": 0.68, "rev-vdW-DF2": 0.7}, "notes_on_the_results": {"caution": ["The defect overlaps its images, so this value depends on the cell's size. In r²SCAN+rVV10 it moves by +0.20 eV from Γ to the zone's boundary. At the charge 0 the same atoms were 1.0 eV lower as another defect, in HSE06, which isn't counted."]}}, "charge_with_the_Fermi_level_at_mid_gap": {"HSE06": "0", "screened hybrid": "0", "r²SCAN+rVV10": "0", "rev-vdW-DF2": "0"}, "charges_stable_within_the_gap": {"HSE06": [0, -1], "screened hybrid": [1, 0, -1]}, "charge_transition_levels": [{"transition": "(+1/0)", "caution": "Some of these results are doubtful; see the notes after them.", "from_the_vacuum_eV": {"HSE06": -6.27, "screened hybrid": -6.23, "r²SCAN+rVV10": -6.14, "rev-vdW-DF2": -6.07}, "above_the_valence_band_eV": {"HSE06": -0.13, "screened hybrid": 0.21, "r²SCAN+rVV10": -0.19, "rev-vdW-DF2": -0.21}, "below_the_conduction_band_eV": {"HSE06": 2.11, "screened hybrid": 2.26, "r²SCAN+rVV10": 1.76, "rev-vdW-DF2": 1.52}, "notes_on_the_results": {"caution": ["At the charge +1 the same atoms were 0.6 eV lower as another defect, in r²SCAN+rVV10's rough search, which isn't counted. At the charge 0 the same atoms were 1.0 eV lower as another defect, in HSE06, which isn't counted."]}}, {"transition": "(0/-1)", "caution": "Some of these results are doubtful; see the notes after them.", "from_the_vacuum_eV": {"HSE06": -4.83, "screened hybrid": -4.69, "r²SCAN+rVV10": -4.58, "rev-vdW-DF2": -4.53, "r²SCAN+rVV10 with spin–orbit coupling": -4.55}, "above_the_valence_band_eV": {"HSE06": 1.31, "screened hybrid": 1.75, "r²SCAN+rVV10": 1.37, "rev-vdW-DF2": 1.33, "r²SCAN+rVV10 with spin–orbit coupling": 1.2}, "below_the_conduction_band_eV": {"HSE06": 0.67, "screened hybrid": 0.72, "r²SCAN+rVV10": 0.2, "rev-vdW-DF2": -0.03, "r²SCAN+rVV10 with spin–orbit coupling": 0.2}, "notes_on_the_results": {"caution": ["At the charge 0 the same atoms were 1.0 eV lower as another defect, in HSE06, which isn't counted."]}}], "agreement_of_the_methods": "HSE06, r²SCAN+rVV10 and rev-vdW-DF2 agree on the sign of the formation energy from the elements, and span 0.07 eV, or 10% of the largest. HSE06, screened hybrid, r²SCAN+rVV10 and rev-vdW-DF2 agree on its charge at mid-gap. From the vacuum, the 4 functionals' (+1/0) levels span 0.20 eV, or 10% of HSE06's gap. From the vacuum, the 4 functionals' (0/-1) levels span 0.30 eV, or 15% of HSE06's gap.", "states": [{"charge": 1, "method": "HSE06", "net_spin_μB": 1, "structure": "One Ti lies 0.31 Å inwards from a site of Se, with 3 Pt at 2.38 (×2) and 2.42 Å and 3 Se at 3.10 (×2) and 3.14 Å.", "largest_moments_μB": ["Se 0.34", "Ti 0.29", "Se 0.05", "Se 0.05", "Se 0.05", "Se 0.05", "Pt 0.05"], "Bader_charges_e": ["Ti +1.60"], "one_electron_levels_in_the_gap_eV": {"HSE06": ["1.61: up, empty, 67% on Ti, 19% on Se, 13% on Pt", "1.93: up, empty, 50% on Ti, 29% on Se, 21% on Pt", "0.39: down, empty, 68% on Se, 20% on Pt, 12% on Ti", "1.73: down, empty, 59% on Ti, 25% on Se, 16% on Pt"]}, "charge_correction_eV": 0.78, "nearest_atoms": ["Ti 0.00 0.00 0.97", "Pt 0.00 -2.15 -0.06", "Pt 1.85 1.07 -0.07", "Pt -1.93 1.11 0.04", "Se -1.87 -1.01 -1.28", "Se -0.06 2.12 -1.29", "Se 1.83 -1.06 -1.35", "Se 1.83 3.17 1.29", "Se -1.83 -3.17 1.30", "Se 3.67 0.01 1.26", "Se 1.82 -3.19 1.26", "Se -3.73 0.02 1.34", "Se -1.88 3.22 1.33"], "next_states_found": [{"higher_by_eV": {"HSE06": 0.23}, "net_spin_μB": 1, "structure": "One Pt lies 1.24 Å along the normal and 0.65 Å sideways from a site of Pt, with 1 Ti at 2.32 Å and 3 Se at 2.38 (×2) and 2.59 Å. From it, that site's other neighbours are 2 Se at 3.82 Å. One Ti lies 1.26 Å sideways from a site of Pt, with 3 Pt at 2.32 and 2.69 (×2) Å and 3 Se at 2.44 (×2) and 3.27 Å. A site of Se is empty, and around it Pt–Pt is 3.72 Å, against 3.69 Å in the perfect sheet. Those two sites are 2.49 Å apart. The sheet bends by 0.2 Å across the cell. Its moments are opposed (a broken-symmetry state), so this isn't a true gap between multiplets."}]}, {"charge": 0, "method": "HSE06", "net_spin_μB": 0, "structure": "One Ti lies 0.27 Å inwards from a site of Se, with 3 Pt at 2.40 Å and 3 Se at 3.16 Å.", "Bader_charges_e": ["Ti +1.57"], "one_electron_levels_in_the_gap_eV": {"HSE06": ["1.85: empty, 43% on Ti, 35% on Se, 22% on Pt"], "r²SCAN+rVV10 with spin–orbit coupling": ["1.14 (×2): empty"]}, "nearest_atoms": ["Ti 0.00 0.00 0.96", "Pt 1.86 1.07 -0.11", "Pt 0.00 -2.15 -0.11", "Pt -1.86 1.07 -0.11", "Se 0.00 2.13 -1.38", "Se 1.84 -1.07 -1.38", "Se -1.84 -1.07 -1.38", "Se 1.84 3.16 1.24", "Se -1.84 3.16 1.24", "Se 1.82 -3.18 1.24", "Se 3.66 0.01 1.24", "Se -1.82 -3.18 1.24", "Se -3.66 0.01 1.24"]}, {"charge": -1, "method": "HSE06", "net_spin_μB": 1, "structure": "One Ti lies 0.28 Å inwards from a site of Se, with 3 Pt at 2.43 Å and 3 Se at 3.10 Å.", "largest_moments_μB": ["Ti 1.06"], "Bader_charges_e": ["Ti +1.44"], "one_electron_levels_in_the_gap_eV": {"HSE06": ["0.30 (×2): up, filled, 70% on Se, 19% on Pt, 11% on Ti", "0.40: up, filled, 48% on Se, 36% on Ti, 16% on Pt", "0.14: down, filled, 76% on Se, 19% on Pt, 5% on Ti", "0.34 (×2): down, filled, 71% on Se, 20% on Pt, 9% on Ti"], "r²SCAN+rVV10 with spin–orbit coupling": ["0.02: filled", "0.07: filled", "0.15: filled", "0.21 (×2): filled", "0.28: filled", "0.79: filled"]}, "charge_correction_eV": 0.7, "nearest_atoms": ["Ti 0.00 0.00 0.99", "Pt 0.00 -2.20 -0.05", "Pt 1.90 1.10 -0.05", "Pt -1.91 1.10 -0.05", "Se 1.83 -1.05 -1.29", "Se -1.83 -1.05 -1.29", "Se 0.00 2.11 -1.29", "Se 3.70 0.02 1.27", "Se 1.87 3.20 1.27", "Se -1.84 -3.21 1.27", "Se -3.70 0.02 1.27", "Se -1.87 3.20 1.27", "Se 1.84 -3.21 1.27"], "next_states_found": [{"higher_by_eV": {"HSE06": 0.52}, "net_spin_μB": 1, "structure": "One Pt lies 1.29 Å along the normal and 0.60 Å sideways from a site of Pt, with 3 Se at 2.38 (×2) and 2.58 Å and 1 Ti at 2.39 Å. From it, that site's other neighbours are 2 Se at 3.79 Å. One Ti lies 1.11 Å inwards and 0.68 Å sideways from a site of Se, with 3 Pt at 2.39 and 2.56 (×2) Å and 3 Se at 2.52 (×2) and 3.17 Å. Those two sites are 2.50 Å apart. The sheet bends by 0.3 Å across the cell."}]}], "lowest_neutral_shapes_of_the_search": [{"method": "r²SCAN+rVV10, roughly, in the small cell", "above_the_lowest_eV": 0.0, "net_spin_μB": 0, "structure": "One Ti lies 0.28 Å inwards from a site of Se, with 3 Pt at 2.39 Å and 3 Se at 3.18 (×2) and 3.20 Å."}, {"method": "r²SCAN+rVV10, roughly, in the small cell", "above_the_lowest_eV": 0.67, "net_spin_μB": 2, "structure": "One Pt lies 1.28 Å along the normal and 0.67 Å sideways from a site of Pt, with 1 Ti at 2.34 Å and 3 Se at 2.38 (×2) and 2.61 Å. From it, that site's other neighbours are 2 Se at 3.80 and 3.82 Å. One Ti lies 0.14 Å along the normal and 1.33 Å sideways from a site of Pt, with 3 Pt at 2.34, 2.60 and 2.62 Å and 3 Se at 2.48 (×2) and 3.32 Å. A site of Se is empty, and around it Pt–Pt is 3.63 Å, against 3.68 Å in the perfect sheet. Those two sites are 2.50 Å apart. The sheet bends by 0.1 Å across the cell."}, {"method": "r²SCAN+rVV10, roughly, in the small cell", "above_the_lowest_eV": 1.11, "net_spin_μB": 0, "structure": "One Pt lies 0.74 Å along the normal and 0.87 Å sideways from a site of Pt, with 3 Se at 2.36, 2.40 and 2.43 Å, 1 Ti at 2.41 Å and 1 Pt at 2.90 Å. From it, that site's other neighbours are 2 Se at 3.36 and 3.76 Å. One Ti lies 1.21 Å inwards and 0.66 Å sideways from a site of Se, with 3 Pt at 2.41, 2.53 and 2.56 Å and 3 Se at 2.49, 2.53 and 3.16 Å. Those two sites are 2.51 Å apart. The sheet bends by 0.2 Å across the cell."}], "the_same_neutral_atoms_as_another_defect": {"lower_by_eV": {"HSE06": 0.97, "r²SCAN+rVV10": 1.04}, "method": "HSE06", "net_spin_μB": 0, "structure": "One Pt lies 0.28 Å sideways from a site of Se, with 1 Ti at 2.40 Å and 2 Pt at 2.60 Å. One Ti lies 0.05 Å along the normal and 0.15 Å sideways from a site of Pt, with 3 Pt at 2.40, 3.51 and 3.53 Å and 5 Se at 2.54 (×2), 2.56 and 2.62 (×2) Å. Those two sites are 2.49 Å apart."}, "run_times": ["r²SCAN+rVV10 single point in our DFT code (36 atoms): 16 s on 4 vCPUs (AMD EPYC).", "r²SCAN+rVV10 rough relaxations of the search, up to eight in turn, in our DFT code, 18 runs (36 atoms): 70 to 4,084 s each on 4 vCPUs (AMD EPYC, Intel Xeon).", "relaxations with a learned potential, and not DFT (36 atoms): 11 s on one shared H100.", "relaxations with the learned potential PET-MAD, and not DFT (36 atoms): 88 s on 16 vCPUs (AMD EPYC).", "r²SCAN+rVV10 single point in our DFT code, 6 runs (75 atoms): 33 to 211 s each on 16 vCPUs (AMD EPYC, Intel Xeon).", "r²SCAN+rVV10 relaxation in our DFT code, 14 runs (75 atoms): 112 to 1,052 s each on 16 vCPUs (AMD EPYC, AMD EPYC 9755, Intel Xeon).", "HSE06 single point in our DFT code (75 atoms): 15 s on one H200.", "HSE06 relaxation in our DFT code, 12 runs (75 atoms): 13 to 36 s each on one H100.", "r²SCAN+rVV10 search for a lower electronic state in our DFT code, 5 runs (75 atoms): 140 to 1,101 s each on 16 vCPUs (AMD EPYC, AMD EPYC 9755, Intel Xeon).", "HSE06 search for a lower electronic state in our DFT code, 5 runs (75 atoms): 29 to 46 s each on one H100.", "screened hybrid single point in our DFT code (75 atoms): 23 s on one H200.", "screened hybrid single point with a search for a lower electronic state in our DFT code, 4 runs (75 atoms): 42 to 113 s each on one H100.", "rev-vdW-DF2 single point in our DFT code (75 atoms): 21 s on 16 vCPUs (AMD EPYC).", "rev-vdW-DF2 relaxation with a search for a lower electronic state in our DFT code, 4 runs (75 atoms): 76 to 293 s each on 16 vCPUs (Intel Xeon).", "r²SCAN+rVV10 spin–orbit single point in our DFT code (75 atoms): 12 s on one H100.", "r²SCAN+rVV10 spin–orbit single point with a search for a lower electronic state in our DFT code, 4 runs (75 atoms): 20 to 49 s each on one H100."]}